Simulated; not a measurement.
{"series": "The residual resistivity of Mo (bcc) with Ni on sites of Mo", "what_changes": "their number", "about": "These values are gathered from the members' own records, and the series may have further members that aren't given here. A pair of members is compared in the methods that have both. The methods disagree on it if two put it in opposite orders, each by more than any stated margin, and it's otherwise too close to tell if one is within that margin. Signs are counted likewise. A percentage is null where the mean size is within the margin. Agreement between methods doesn't show that they're right.", "quantities": [{"quantity": "the residual resistivity, in µΩ·cm", "methods_and_checks": ["The Kubo–Greenwood formula on plane-wave DFT in VASP, with our own extrapolation from an added scattering rate η to none, in three random supercells of about 200 sites, with their atoms at rest after relaxations by a learned potential and then PBEsol. The cells' scatter leaves a value unsure by several per cent or more, in all the methods alike, so close members' order is unsure. We didn't calculate whether a crystal would hold so much disorder. We compared about 680 of our results with about 3 defects for each 100 sites, in PBEsol, with the dilute limit by another method and program, which they needn't match exactly. In hosts with ample carriers, about 530 defects with no spin gave a median of 0.99 times that limit, with four fifths between 0.78 and 1.22 times, and all between 0.3 and 2.5. Another 70 weak scatterers, whose limit is under 5 µΩ·cm, gave 0.8 to 2.3 times, and 34 that were run with spin 0.2 to 1.9. In semimetals and other hosts with few carriers, 46 gave 0.1 to 3.3 times. That leaves out the cases that we call unresolved and ten whose guests lay in another place, and no larger amount was compared. The functionals share these errors, so their spread is no bound on them. This method narrowly passed its lab check on crystals. r²SCAN (or PBEsol, for three with moments) was off by a factor of 1.32 on average, where our limit for passing is 1.35, against the measured residual resistivities of 21 crystals with 2 to 26% of vacancies or solutes. It gave 0.6 to 1.3 times the measured value, but 3.5 times for one nitride whose perfect crystal is unstable. It put in the right order all ten pairs that differ only in amount, and whose measured values differ by over 20%. None had interstitials or exchanged atoms, and none was of NiAl, TiN, Ru, Mo, Rh or Ir."], "members": [{"member": "3.0 for each 100 of all its sites", "r²SCAN": 18.8, "PBEsol": 19.5, "LDA": 19.5}, {"member": "12.0 for each 100 of all its sites", "r²SCAN": 53.6, "PBEsol": 53.3, "LDA": 52.8}], "agreement": {"margin": 2.0, "all methods": {"on_each_member's_sign": {"agree": 2, "disagree": 0}, "on_each_pair's_order": {"agree": 1, "disagree": 0}}, "PBEsol against r²SCAN": {"on_each_member's_sign": {"agree": 2, "disagree": 0}, "on_each_pair's_order": {"agree": 1, "disagree": 0}, "mean_difference": 0.2, "mean_absolute_difference_as_percent_of_the_mean_size": 1.4, "mean_absolute_difference_in_changes_between_members_as_percent_of_their_mean_size": 2.9}, "LDA against r²SCAN": {"on_each_member's_sign": {"agree": 2, "disagree": 0}, "on_each_pair's_order": {"agree": 1, "disagree": 0}, "mean_difference": -0.05, "mean_absolute_difference_as_percent_of_the_mean_size": 2.1, "mean_absolute_difference_in_changes_between_members_as_percent_of_their_mean_size": 4.3}}}]}